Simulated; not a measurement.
{"material": "amorphous Nb₄₀Ti₃₈La₂₂ oxide", "family": "optical oxide films and glasses", "design": {"base": "Ti", "second": "La", "second_percent": 22, "third": "Nb", "third_percent": 40, "fourth": null, "fourth_percent": 0}, "nominal_atomic_percent": {"La": 7.12, "Nb": 12.94, "O": 67.64, "Ti": 12.3}, "method": "One cell of this glass, which learned potentials quenched from the melt and DFT then relaxed. One cell's values scatter about the glass's. Springs kept the hot anions from pairing. So fast a quench leaves more disorder than a real glass has, and the composition may really crystallise or unmix. VASP then calculated the cells in r²SCAN+rVV10 at one k-point, without spin. A cell counts as relaxed if no force is over 0.15 eV/Å. A learned potential proposes how the ions follow a strain or a field, and directions in which it slides are pinned. That can leave one cell's modulus a fifth too high. The moduli are Voigt's averages, an upper bound. Neighbours are counted within 1.32 times the cation's usual distance to its three nearest anions, and their means are over the cations. The mean bond length averages each kind of bond's median. The formation energy is from the elements' crystals and molecules, whose runs had their own cutoff and k-meshes, with no correction. The electrons' responses are plain r²SCAN's. The spectrum is of independent electrons on a finer mesh, with the empty bands raised by HSE06's shift. Tauc's line is fitted where α is 30,000 to 200,000 per cm, and no gap is given where it ends well below the cells' lowest transitions. The index is at 633 nm, from ε∞ in a finite field, with that spectrum's dispersion.", "check_against_measurements": {"summary": "Against measurements on dense films and bulk glasses of oxides and oxynitrides, this method's mean error, and its root-mean-square error in a change, were: density 1% low and 5% (45 cases); Young's modulus 18% low and 21% (29 cases); index 1% high and 3% (34 cases); dielectric constant κ 3% low and 37% (76 cases); Tauc gap 13% low and 23% (31 cases, and 1 with no value). Over amorphous materials of all sorts, they were 1% high and 2% for 50 bond lengths, and 1% high and 13% for 53 coordination numbers. No formation energy or thermal conductivity was compared.", "properties": {"density": {"bar": "met", "least_change_taken_as_resolved": "12%"}, "Young's modulus": {"bar": "missed, with an error in a change of 21% (23% among films), against a bar of 11% and 64% for predicting no change", "least_change_taken_as_resolved": "26%"}, "refractive index": {"bar": "missed, with an error in a change of 4.1% among films, against a bar of 3.5% and 19% for predicting no change", "least_change_taken_as_resolved": "7%"}, "dielectric constant κ": {"bar": "missed, with an error in a change of 37% (45% among films), against a bar of 15% and 90% for predicting no change", "least_change_taken_as_resolved": "57%"}, "Tauc gap": {"bar": "missed, with an error in a change of 23%, against a bar of 9% and 39% for predicting no change", "least_change_taken_as_resolved": "26%"}, "mean bond length": {"bar": "missed, with an error in a change of 2.7% among films, against a bar of 2% and 22% for predicting no change", "least_change_taken_as_resolved": "4%"}, "mean coordination number": {"bar": "missed, with an error in a change of 13% (15% among films), against a bar of 10% and 69% for predicting no change", "least_change_taken_as_resolved": "17%"}}}, "atoms_in_the_cell": {"La": 7, "Nb": 13, "O": 69, "Ti": 13}, "density_g_per_cm3": 4.81, "youngs_modulus_gpa": 98.442, "mean_coordination": 6.0, "mean_bond_length_angstrom": 2.115, "formation_energy_ev_per_atom": -3.241, "bulk_modulus_gpa": 90.743, "shear_modulus_gpa": 37.311, "failures": [], "structure_from_the_learned_potential": {"cubic_cell_side_angstrom": 11.052, "positions_angstrom": {"La": [[0.23, 9.597, 2.303], [3.139, 4.07, 10.284], [0.226, 9.471, 8.806], [7.968, 0.068, 8.552], [7.438, 5.579, 5.023], [3.781, 9.679, 10.18], [7.066, 4.393, 9.381]], "Nb": [[3.853, 0.24, 3.009], [8.439, 7.635, 7.76], [0.447, 6.93, 0.397], [0.27, 4.152, 5.77], [8.019, 6.975, 1.583], [5.794, 4.399, 2.0], [4.697, 0.24, 6.591], [5.524, 2.903, 4.758], [1.025, 1.544, 8.719], [2.102, 6.897, 7.441], [5.989, 1.268, 0.191], [3.222, 6.84, 1.799], [1.561, 0.717, 5.334]], "O": [[10.393, 0.734, 8.78], [2.324, 4.58, 5.803], [9.135, 0.975, 6.116], [4.016, 8.224, 1.002], [2.504, 10.167, 2.611], [0.097, 6.217, 9.76], [2.357, 8.308, 8.605], [2.612, 5.38, 8.402], [6.686, 3.495, 0.699], [2.201, 6.115, 0.243], [0.373, 5.517, 7.118], [0.348, 7.947, 7.126], [7.608, 6.219, 0.027], [4.883, 9.291, 6.258], [1.801, 0.373, 9.822], [6.779, 6.423, 7.545], [6.976, 3.201, 5.932], [4.396, 0.589, 1.252], [1.804, 3.202, 1.175], [10.943, 5.044, 1.408], [7.932, 10.149, 4.449], [9.868, 7.593, 1.323], [1.444, 7.47, 2.188], [6.459, 7.663, 4.903], [9.231, 8.36, 9.255], [9.448, 3.839, 5.13], [6.819, 3.72, 3.521], [6.444, 0.505, 6.922], [0.79, 3.241, 9.812], [4.255, 2.26, 6.259], [9.374, 9.557, 6.942], [9.417, 3.067, 2.056], [8.924, 5.623, 8.37], [4.433, 3.25, 2.875], [10.389, 3.323, 7.428], [1.102, 2.405, 5.891], [4.952, 2.412, 10.293], [7.942, 1.345, 10.77], [4.384, 5.297, 1.033], [0.088, 0.045, 4.444], [10.984, 5.694, 4.491], [9.166, 10.806, 2.143], [7.967, 2.525, 8.215], [2.751, 5.217, 3.201], [8.847, 5.825, 3.007], [10.57, 1.468, 0.542], [1.848, 7.129, 5.405], [6.442, 6.117, 2.538], [9.553, 3.961, 10.318], [2.536, 1.632, 3.614], [3.992, 11.02, 8.185], [5.965, 10.814, 10.194], [3.955, 6.843, 6.599], [9.108, 7.011, 6.044], [4.909, 4.251, 8.326], [2.608, 2.715, 8.183], [7.037, 8.895, 7.758], [3.955, 7.347, 3.684], [7.369, 8.748, 1.793], [3.23, 10.823, 5.121], [4.908, 7.949, 9.122], [1.315, 0.182, 7.123], [5.299, 1.11, 4.294], [5.364, 9.889, 3.261], [0.818, 8.732, 11.037], [0.671, 3.545, 3.679], [4.786, 4.698, 5.246], [10.437, 8.731, 4.4], [6.963, 0.923, 2.013]], "Ti": [[10.864, 3.273, 0.409], [3.633, 3.844, 7.179], [10.401, 4.755, 8.819], [10.165, 4.539, 2.995], [9.489, 10.325, 5.345], [8.718, 2.638, 6.583], [5.454, 7.778, 7.521], [7.341, 10.3, 2.756], [5.071, 8.575, 4.549], [3.261, 5.915, 4.869], [8.881, 1.395, 1.326], [2.318, 3.391, 2.851], [10.908, 7.32, 5.425]]}}, "structure_relaxed_by_dft": {"cubic_cell_side_angstrom": 11.048, "positions_angstrom": {"La": [[0.221, 9.595, 2.289], [3.13, 4.071, 10.278], [0.231, 9.468, 8.792], [7.977, 0.053, 8.556], [7.41, 5.579, 5.023], [3.781, 9.684, 10.175], [7.064, 4.374, 9.397]], "Nb": [[3.861, 0.23, 3.003], [8.459, 7.63, 7.735], [0.433, 6.914, 0.406], [0.276, 4.132, 5.777], [7.994, 6.977, 1.588], [5.818, 4.403, 1.989], [4.688, 0.261, 6.613], [5.518, 2.893, 4.725], [1.016, 1.541, 8.7], [2.102, 6.901, 7.437], [5.99, 1.275, 0.189], [3.224, 6.826, 1.798], [1.572, 0.709, 5.318]], "O": [[10.385, 0.719, 8.761], [2.346, 4.589, 5.799], [9.127, 0.979, 6.092], [4.017, 8.212, 1.001], [2.498, 10.168, 2.61], [0.111, 6.201, 9.751], [2.358, 8.323, 8.597], [2.654, 5.388, 8.384], [6.717, 3.465, 0.705], [2.193, 6.105, 0.246], [0.415, 5.474, 7.142], [0.318, 7.897, 7.141], [7.551, 6.193, 0.051], [4.879, 9.323, 6.284], [1.79, 0.367, 9.81], [6.791, 6.428, 7.53], [6.962, 3.209, 5.926], [4.396, 0.596, 1.245], [1.796, 3.194, 1.187], [10.918, 5.049, 1.407], [7.918, 10.126, 4.469], [9.836, 7.577, 1.32], [1.431, 7.461, 2.175], [6.416, 7.671, 4.93], [9.201, 8.381, 9.245], [9.449, 3.843, 5.136], [6.834, 3.699, 3.501], [6.434, 0.538, 6.932], [0.788, 3.233, 9.803], [4.219, 2.268, 6.204], [9.393, 9.553, 6.926], [9.425, 3.058, 2.079], [8.93, 5.629, 8.368], [4.449, 3.258, 2.88], [10.372, 3.308, 7.421], [1.118, 2.405, 5.902], [4.946, 2.438, 10.314], [7.953, 1.322, 10.773], [4.396, 5.286, 1.028], [0.097, 0.06, 4.417], [10.984, 5.688, 4.488], [9.154, 10.804, 2.17], [7.972, 2.526, 8.22], [2.76, 5.217, 3.2], [8.84, 5.837, 3.014], [10.554, 1.462, 0.544], [1.848, 7.123, 5.427], [6.429, 6.123, 2.58], [9.551, 3.948, 10.317], [2.554, 1.639, 3.624], [3.992, 0.043, 8.219], [5.964, 10.821, 10.178], [3.968, 6.877, 6.571], [9.112, 6.985, 6.018], [4.925, 4.226, 8.314], [2.613, 2.7, 8.18], [7.057, 8.901, 7.685], [3.923, 7.355, 3.679], [7.344, 8.749, 1.809], [3.233, 10.798, 5.114], [4.949, 7.98, 9.118], [1.326, 0.171, 7.107], [5.319, 1.099, 4.287], [5.351, 9.882, 3.276], [0.772, 8.728, 11.03], [0.674, 3.546, 3.694], [4.813, 4.728, 5.213], [10.437, 8.735, 4.395], [6.956, 0.922, 2.017]], "Ti": [[10.855, 3.264, 0.418], [3.628, 3.832, 7.186], [10.402, 4.741, 8.814], [10.154, 4.552, 3.006], [9.492, 10.327, 5.331], [8.689, 2.632, 6.572], [5.479, 7.797, 7.507], [7.332, 10.298, 2.776], [5.026, 8.585, 4.575], [3.305, 5.908, 4.868], [8.869, 1.398, 1.341], [2.317, 3.392, 2.867], [10.913, 7.317, 5.41]]}}, "run_times": ["melt and quench on the learned potential PET-MAD-S 1.6 (with VASP's single points, to correct its pressure), 6 runs (99 to 102 atoms): 5,190 to 16,256 s each on 4 vCPUs (AMD EPYC, Intel Xeon).", "r²SCAN+rVV10 relaxation in VASP, 6 runs (99 to 102 atoms): 669 to 2,518 s each on 16 vCPUs (AMD EPYC, Intel Xeon).", "r²SCAN response to a field in VASP, 4 runs (99 to 102 atoms): 2,612 to 5,583 s each on 16 vCPUs (AMD EPYC, Intel Xeon).", "r²SCAN+rVV10 force constants in VASP, 4 runs (99 to 102 atoms): 888 to 1,447 s each on 16 vCPUs (AMD EPYC, Intel Xeon).", "r²SCAN+rVV10 elastic constants in VASP, 6 runs (99 to 102 atoms): 1,276 to 2,136 s each on 16 vCPUs (AMD EPYC, Intel Xeon).", "HSE06 levels in VASP, 4 runs (99 to 102 atoms): 351 to 512 s each on 16 vCPUs (AMD EPYC, Intel Xeon).", "r²SCAN optical spectrum in VASP, 4 runs (99 to 102 atoms): 1,102 to 1,541 s each on 16 vCPUs (AMD EPYC, Intel Xeon).", "r²SCAN response to a field in VASP (again, by damped steps, as the Born charges had missed their sum rule), 2 runs (99 to 102 atoms): 5,124 to 5,906 s each on 16 vCPUs (AMD EPYC)."]}